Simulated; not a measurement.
{"series": "A free film of polar orthorhombic (Pca2₁) ZrO2 with (011) faces, 8 layers of cations thick, at -1.5% biaxial strain", "what_changes": "what cancels the polarisation's bound charge", "about": "These values are gathered from the members' own records, and the series may have further members that aren't given here. A pair of members is compared in the methods that have both. The methods disagree on it if two put it in opposite orders, each by more than any stated margin, and it's otherwise too close to tell if one is within that margin. Signs are counted likewise. A percentage is null where the mean size is within the margin. Agreement between methods doesn't show that they're right.", "quantities": [{"quantity": "the film's gap, in eV", "methods_and_checks": [{"for": ["nothing"], "about": "Single points, in VASP unless another code is named, on r²SCAN+rVV10 structures that the learned potential PET-MAD searched, at 0 K with static nuclei. One-shot HSE06 is HSE06's energy and levels on r²SCAN+rVV10's orbitals, without self-consistency. The crystals' ionisation energies in HSE06, one-shot or self-consistent, against 9 from photoemission on oxides and GaN: 7% off on average (our mark is 10%), and 3 are too large in size; the changes between them are 71% off (mark 50%), and 24 of 27 go the right way. This missed our marks. A search with twice the effort, from another seed, found a lower form, by over 0.02 J/m², in 0 of 40 bare films that keep their phase. The largest gain was 0.00 J/m², or 0% of their mean surface energy. The records give the forms so found, but a film with no such start may have missed as much. One-shot gaps are wider than self-consistent ones by 10% in TiO2, 32% in CeO2, and within 5% of them in our other compounds that had both."}, {"for": ["1 × (OH⁻ added on the polarisation's positive face and H⁺ added on its negative one)"], "about": "Single points, in VASP unless another code is named, on r²SCAN+rVV10 structures that the learned potential PET-MAD searched, at 0 K with static nuclei. One-shot HSE06 is HSE06's energy and levels on r²SCAN+rVV10's orbitals, without self-consistency. The crystals' ionisation energies in HSE06, one-shot or self-consistent, against 9 from photoemission on oxides and GaN: 7% off on average (our mark is 10%), and 3 are too large in size; the changes between them are 71% off (mark 50%), and 24 of 27 go the right way. This missed our marks. A search with twice the effort, from another seed, found a lower form, by over 0.02 J/m², in 3 of 34 films with an ending or moved ions that keep their phase. The largest gain was 0.09 J/m², or 8% of their mean surface energy. The records give the forms so found, but a film with no such start may have missed as much. With hydrogen on the faces, the levels depend on which of several nearly tied arrangements is lowest. In 33 of our first 94 watered films with several forms, those within 0.1 eV of each other differed by over 0.5 eV in the vacuum's step, and by up to 1.9 eV, or 30% of an ionisation energy. One-shot gaps are wider than self-consistent ones by 10% in TiO2, 32% in CeO2, and within 5% of them in our other compounds that had both."}], "members": [{"member": "nothing", "note": "A film that we count as having left this phase is 0.57 J/m² lower in r²SCAN+rVV10. Its faces have over 11 μC/cm² of uncancelled charge. Any faces with which it leaves its phase are passed over, so its faces needn't be those that it has at other thicknesses.", "r²SCAN+rVV10": 2.71, "one-shot HSE06": 3.91, "HSE06": 3.62}, {"member": "1 × (OH⁻ added on the polarisation's positive face and H⁺ added on its negative one)", "note": "The bare film that its change counts from is only metastable, 0.57 J/m² over one that has left the phase, in r²SCAN+rVV10.", "r²SCAN+rVV10": 3.98, "one-shot HSE06": 5.17, "HSE06": 4.97}], "agreement": {"margin": 0.05, "all methods": {"on_each_member's_sign": {"agree": 2, "disagree": 0}, "on_each_pair's_order": {"agree": 1, "disagree": 0}}, "one-shot HSE06 against r²SCAN+rVV10": {"on_each_member's_sign": {"agree": 2, "disagree": 0}, "on_each_pair's_order": {"agree": 1, "disagree": 0}, "mean_difference": 1.2, "mean_absolute_difference_as_percent_of_the_mean_size": 35.7, "mean_absolute_difference_in_changes_between_members_as_percent_of_their_mean_size": 0.8}, "HSE06 against r²SCAN+rVV10": {"on_each_member's_sign": {"agree": 2, "disagree": 0}, "on_each_pair's_order": {"agree": 1, "disagree": 0}, "mean_difference": 0.95, "mean_absolute_difference_as_percent_of_the_mean_size": 28.4, "mean_absolute_difference_in_changes_between_members_as_percent_of_their_mean_size": 6.3}}}, {"quantity": "the vacuum's level beside the polarisation's negative face, over that beside its positive one, in eV", "methods_and_checks": [{"for": ["nothing"], "about": "Single points, in VASP unless another code is named, on r²SCAN+rVV10 structures that the learned potential PET-MAD searched, at 0 K with static nuclei. One-shot HSE06 is HSE06's energy and levels on r²SCAN+rVV10's orbitals, without self-consistency. It hasn't been checked against measurements. A search with twice the effort, from another seed, found a lower form, by over 0.02 J/m², in 0 of 40 bare films that keep their phase. The largest gain was 0.00 J/m², or 0% of their mean surface energy. The records give the forms so found, but a film with no such start may have missed as much."}, {"for": ["1 × (OH⁻ added on the polarisation's positive face and H⁺ added on its negative one)"], "about": "Single points, in VASP unless another code is named, on r²SCAN+rVV10 structures that the learned potential PET-MAD searched, at 0 K with static nuclei. One-shot HSE06 is HSE06's energy and levels on r²SCAN+rVV10's orbitals, without self-consistency. It hasn't been checked against measurements. A search with twice the effort, from another seed, found a lower form, by over 0.02 J/m², in 3 of 34 films with an ending or moved ions that keep their phase. The largest gain was 0.09 J/m², or 8% of their mean surface energy. The records give the forms so found, but a film with no such start may have missed as much. With hydrogen on the faces, the levels depend on which of several nearly tied arrangements is lowest. In 33 of our first 94 watered films with several forms, those within 0.1 eV of each other differed by over 0.5 eV in the vacuum's step, and by up to 1.9 eV, or 30% of an ionisation energy."}], "members": [{"member": "nothing", "note": "A film that we count as having left this phase is 0.57 J/m² lower in r²SCAN+rVV10. Its faces have over 11 μC/cm² of uncancelled charge. Any faces with which it leaves its phase are passed over, so its faces needn't be those that it has at other thicknesses.", "r²SCAN+rVV10": 1.77, "r²SCAN": 1.77, "PBEsol": 1.6, "LDA": 1.61}, {"member": "1 × (OH⁻ added on the polarisation's positive face and H⁺ added on its negative one)", "note": "The bare film that its change counts from is only metastable, 0.57 J/m² over one that has left the phase, in r²SCAN+rVV10.", "r²SCAN+rVV10": -0.88, "r²SCAN": -0.89, "PBEsol": -0.75, "LDA": -0.71}], "agreement": {"margin": 0.05, "all methods": {"on_each_member's_sign": {"agree": 2, "disagree": 0}, "on_each_pair's_order": {"agree": 1, "disagree": 0}}, "r²SCAN against r²SCAN+rVV10": {"on_each_member's_sign": {"agree": 2, "disagree": 0}, "on_each_pair's_order": {"agree": 1, "disagree": 0}, "mean_difference": -0.005, "mean_absolute_difference_as_percent_of_the_mean_size": 0.4, "mean_absolute_difference_in_changes_between_members_as_percent_of_their_mean_size": 0.4}, "PBEsol against r²SCAN+rVV10": {"on_each_member's_sign": {"agree": 2, "disagree": 0}, "on_each_pair's_order": {"agree": 1, "disagree": 0}, "mean_difference": -0.02, "mean_absolute_difference_as_percent_of_the_mean_size": 11.3, "mean_absolute_difference_in_changes_between_members_as_percent_of_their_mean_size": 11.3}, "LDA against r²SCAN+rVV10": {"on_each_member's_sign": {"agree": 2, "disagree": 0}, "on_each_pair's_order": {"agree": 1, "disagree": 0}, "mean_difference": 0.005, "mean_absolute_difference_as_percent_of_the_mean_size": 12.5, "mean_absolute_difference_in_changes_between_members_as_percent_of_their_mean_size": 12.5}}}, {"quantity": "the polar shift in the film's middle, as a percentage of the crystal's", "methods_and_checks": [{"for": ["nothing"], "about": "Single points, in VASP unless another code is named, on r²SCAN+rVV10 structures that the learned potential PET-MAD searched, at 0 K with static nuclei. One-shot HSE06 is HSE06's energy and levels on r²SCAN+rVV10's orbitals, without self-consistency. It hasn't been checked against measurements. A search with twice the effort, from another seed, found a lower form, by over 0.02 J/m², in 0 of 40 bare films that keep their phase. The largest gain was 0.00 J/m², or 0% of their mean surface energy. The records give the forms so found, but a film with no such start may have missed as much."}, {"for": ["1 × (OH⁻ added on the polarisation's positive face and H⁺ added on its negative one)"], "about": "Single points, in VASP unless another code is named, on r²SCAN+rVV10 structures that the learned potential PET-MAD searched, at 0 K with static nuclei. One-shot HSE06 is HSE06's energy and levels on r²SCAN+rVV10's orbitals, without self-consistency. It hasn't been checked against measurements. A search with twice the effort, from another seed, found a lower form, by over 0.02 J/m², in 3 of 34 films with an ending or moved ions that keep their phase. The largest gain was 0.09 J/m², or 8% of their mean surface energy. The records give the forms so found, but a film with no such start may have missed as much. With hydrogen on the faces, the levels depend on which of several nearly tied arrangements is lowest. In 33 of our first 94 watered films with several forms, those within 0.1 eV of each other differed by over 0.5 eV in the vacuum's step, and by up to 1.9 eV, or 30% of an ionisation energy."}], "members": [{"member": "nothing", "note": "A film that we count as having left this phase is 0.57 J/m² lower in r²SCAN+rVV10. Its faces have over 11 μC/cm² of uncancelled charge. Any faces with which it leaves its phase are passed over, so its faces needn't be those that it has at other thicknesses.", "r²SCAN+rVV10": 64.0}, {"member": "1 × (OH⁻ added on the polarisation's positive face and H⁺ added on its negative one)", "note": "The bare film that its change counts from is only metastable, 0.57 J/m² over one that has left the phase, in r²SCAN+rVV10.", "r²SCAN+rVV10": 105.0}]}]}